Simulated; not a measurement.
{"formula": "Li2CaHgCl6", "space_group": "R3", "property": "band gap", "method": {"name": "HSE06, without phonons or spin–orbit coupling, but for the values that name the coupling", "program": "dft"}, "notes": ["HSE06's band edges were sought on its k-mesh, at points where the ground state's bands lie at or near their edges, and where its own levels pointed to a narrower gap. So a place that symmetry doesn't fix is usually taken from those bands, and is only rough.", "The change that spin–orbit coupling makes to the gap is from HSE06 made self-consistent with it.", "Coordinates of k are in the reciprocal axes of the conventional cell."], "structure": {"cell": {"a": 6.623, "c": 17.97}, "sites": [["Li", "3a", 0, 0, 0], ["Li", "3a", 0, 0, 0.4904], ["Ca", "3a", 0, 0, 0.6937], ["Hg", "3a", 0, 0, 0.199], ["Cl", "9b", 0.0091, 0.365, 0.2577], ["Cl", "9b", 0.0133, 0.6399, 0.7589]], "relaxed_in": "r²SCAN", "starting_structure": "a calculated one from the Alexandria database"}, "values": {"band_gap_eV": 4.16, "gap_type": "indirect", "valence_top_at": "near k = (0, 0, 0.65)", "conduction_bottom_at": "Γ", "least_direct_gap_eV": 4.24, "least_direct_gap_at": "near k = (0, 0, 0.2)", "band_gap_with_spin_orbit_eV": 4.14, "least_direct_gap_with_spin_orbit_eV": 4.21}, "ground_state": {"method": "r²SCAN", "program": "dft", "energy_above_hull_meV_per_atom": 33, "band_gap_eV": 3.32, "band_gap_with_spin_orbit_eV": 3.3, "magnetic_order": "none"}, "notes_on_the_results": {"notes": ["At their nearest, the two edges' k-points lie 0.23 Å⁻¹ apart."], "on_the_method": {"known_error": "In our tests on ten ionic halides to which it gave 4 to 6 eV, HSE06 was 1.1 to 2.6 eV narrower than the measured band gap."}}, "run_times": {"this_property": ["HSE06 single point with band energies, 2 runs (10 atoms): 14 s (16 k-points, bands at 2 k-points) and 23 s (3×3×3 k-mesh, bands at 6 k-points) on 16 vCPUs (Intel Xeon).", "HSE06+SOC single point with band energies (10 atoms, 16 k-points, bands at 2 k-points): 4.2 min on 16 vCPUs (Intel Xeon).", "Together these used 77 vCPU-minutes."]}}